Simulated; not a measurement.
{"material": "amorphous Sb₃₉Ge₉Se₅₂", "family": "infrared chalcogenide glasses", "design": {"base": "Se", "second": "Sb", "second_percent": 39, "third": "Ge", "third_percent": 9, "fourth": null, "fourth_percent": 0}, "nominal_atomic_percent": {"Ge": 9.0, "Sb": 39.0, "Se": 52.0}, "method": "One cell of this glass, which learned potentials quenched from the melt and DFT then relaxed. One cell's values scatter about the glass's. The melts were cooled under a load, which was chosen to bring six trial glasses near their measured densities. So fast a quench leaves more disorder than a real glass has, and the composition may really crystallise or unmix. VASP then calculated the cells in r²SCAN+rVV10 at one k-point, without spin. A cell counts as relaxed if no force is over 0.15 eV/Å. A learned potential proposes how the ions follow a strain or a field, and directions in which it slides are pinned. That can leave one cell's modulus a fifth too high. The moduli are Voigt's averages, an upper bound. Neighbours are counted within 0.4 Å of the sum of their covalent radii but not across four-membered rings, and their means are over the atoms. The mean bond length averages each kind of bond's median. The formation energy is from the elements' crystals and molecules, whose runs had their own cutoff and k-meshes, with no correction. The electrons' responses are plain r²SCAN's. The spectrum is of independent electrons on a finer mesh, with the empty bands raised by HSE06's shift. Tauc's line is fitted where α is 100,000 to 400,000 per cm. The index is at 1550 nm, from that spectrum alone. The index leaves out the defects' absorption, below the Tauc gap or under 0.25 eV in r²SCAN. A nearly gapless cell's index can be a fifth from the others'.", "check_against_measurements": {"summary": "Against measurements on chalcogenide films and glasses, this method's mean error, and its root-mean-square error in a change, were: density 3% low and 4% (32 cases, and 1 with no value); Young's modulus 14% low and 20% (32 cases); index 7% high and 11% (18 cases); dielectric constant κ 4% high and 24% (8 cases, and 2 with no value); Tauc gap 22% low and 29% (27 cases). Over amorphous materials of all sorts, they were 1% high and 2% for 50 bond lengths, and 1% high and 13% for 53 coordination numbers. Between like materials the Tauc gap did no better than predicting no change. There were too few cases to judge dielectric constant κ. No formation energy or thermal conductivity was compared.", "properties": {"density": {"bar": "met", "least_change_taken_as_resolved": "10%"}, "Young's modulus": {"bar": "missed, with an error in a change of 20%, against a bar of 13% and 44% for predicting no change", "least_change_taken_as_resolved": "22%"}, "refractive index": {"bar": "missed, with an error in a change of 11%, against a bar of 3.5% and 22% for predicting no change", "least_change_taken_as_resolved": "13%"}, "mean bond length": {"bar": "missed, with an error in a change of 2.7% among films, against a bar of 2% and 22% for predicting no change", "least_change_taken_as_resolved": "4%"}, "mean coordination number": {"bar": "missed, with an error in a change of 13% (15% among films), against a bar of 10% and 69% for predicting no change", "least_change_taken_as_resolved": "17%"}}, "failed": {"Tauc gap, between like materials": "an error in a change of 29%, against a bar of 9% and 24% for predicting no change"}}, "atoms_in_the_cell": {"Ge": 9, "Sb": 40, "Se": 53}, "density_g_per_cm3": 5.196, "youngs_modulus_gpa": 22.445, "mean_coordination": 2.608, "mean_bond_length_angstrom": 2.626, "formation_energy_ev_per_atom": -0.146, "static_dielectric_constant": 24.453, "refractive_index": 3.477, "tauc_gap_ev": 1.083, "bulk_modulus_gpa": 17.549, "shear_modulus_gpa": 8.721, "electronic_dielectric_constant": 11.102, "hse06_gap_between_levels_at_gamma_ev": 1.14, "failures": [], "structure_from_the_learned_potential": {"cubic_cell_side_angstrom": 14.476, "positions_angstrom": {"Ge": [[11.386, 7.43, 12.625], [7.392, 4.358, 4.196], [7.34, 10.939, 2.664], [5.357, 6.264, 1.975], [0.039, 11.018, 3.08], [11.794, 11.023, 12.609], [2.43, 1.294, 2.414], [9.248, 2.995, 0.465], [3.167, 10.789, 12.696]], "Sb": [[8.356, 11.422, 7.155], [7.824, 7.285, 1.441], [1.627, 7.19, 11.759], [1.185, 4.964, 2.23], [4.204, 5.625, 5.369], [6.059, 12.621, 13.401], [9.17, 9.653, 9.873], [11.208, 0.686, 12.133], [13.085, 5.259, 6.95], [14.269, 10.083, 0.549], [11.758, 9.07, 1.683], [11.4, 8.104, 8.796], [12.788, 1.081, 7.968], [1.837, 0.275, 6.116], [8.325, 0.839, 11.719], [10.409, 3.031, 2.907], [6.35, 9.384, 6.858], [0.767, 12.785, 11.369], [11.995, 6.377, 0.55], [8.932, 8.408, 12.563], [6.355, 13.062, 8.531], [5.444, 3.958, 10.935], [9.922, 10.453, 14.341], [2.057, 12.352, 4.308], [2.103, 5.367, 8.264], [9.88, 6.885, 6.627], [13.726, 8.729, 6.376], [3.914, 12.195, 2.096], [2.147, 1.645, 10.383], [13.392, 1.701, 1.059], [5.86, 2.513, 0.05], [5.113, 7.869, 13.212], [8.017, 13.375, 5.036], [11.729, 2.947, 6.056], [2.788, 10.011, 5.893], [13.022, 4.351, 10.178], [11.108, 12.488, 10.493], [14.308, 3.759, 12.769], [12.511, 12.526, 6.008], [7.104, 2.42, 7.912]], "Se": [[9.963, 4.337, 7.478], [4.157, 7.551, 3.594], [10.979, 5.951, 10.754], [5.582, 0.159, 6.672], [4.387, 10.851, 7.835], [11.104, 3.173, 13.508], [13.356, 12.265, 13.929], [13.011, 9.041, 11.908], [5.615, 11.674, 4.121], [9.055, 12.499, 2.75], [11.936, 6.574, 5.011], [0.981, 5.419, 5.899], [8.308, 2.186, 4.266], [4.614, 2.865, 8.717], [5.07, 1.641, 12.167], [8.411, 0.352, 9.025], [7.983, 0.927, 0.291], [6.46, 10.511, 0.51], [0.462, 7.047, 9.42], [5.451, 4.043, 2.884], [8.293, 12.696, 12.048], [5.344, 10.809, 11.7], [8.088, 8.871, 3.49], [3.08, 9.042, 14.304], [13.432, 12.372, 9.429], [7.588, 4.472, 13.976], [0.128, 6.476, 0.321], [13.853, 0.508, 5.372], [2.123, 4.597, 11.876], [4.154, 5.726, 14.466], [0.191, 1.224, 12.118], [0.559, 2.47, 8.381], [6.691, 5.408, 6.185], [4.059, 7.461, 10.869], [2.765, 12.832, 13.687], [11.356, 0.668, 2.268], [4.545, 0.244, 2.012], [9.029, 5.737, 3.14], [1.68, 10.367, 10.924], [7.201, 8.127, 8.988], [10.473, 14.149, 6.008], [2.31, 3.05, 0.799], [0.304, 8.799, 3.97], [0.616, 14.34, 2.052], [12.374, 11.923, 3.49], [11.392, 9.935, 6.487], [11.291, 2.293, 10.056], [3.861, 7.136, 7.476], [2.544, 13.698, 9.632], [13.615, 3.583, 2.898], [0.743, 10.738, 7.285], [2.649, 2.203, 4.599], [7.866, 3.815, 10.135]]}}, "structure_relaxed_by_dft": {"cubic_cell_side_angstrom": 14.586, "positions_angstrom": {"Ge": [[11.554, 7.499, 12.767], [7.388, 4.369, 4.237], [7.376, 11.037, 2.59], [5.398, 6.272, 1.928], [0.035, 11.12, 3.176], [11.895, 11.171, 12.743], [2.374, 1.232, 2.36], [9.295, 2.945, 0.556], [3.239, 10.87, 12.697]], "Sb": [[8.465, 11.652, 7.256], [7.892, 7.21, 1.405], [1.58, 7.143, 11.87], [1.157, 4.884, 2.223], [4.186, 5.756, 5.298], [6.047, 12.795, 13.425], [9.165, 9.748, 9.992], [11.453, 0.516, 12.257], [13.173, 5.224, 7.031], [14.363, 10.209, 0.625], [11.818, 9.189, 1.68], [11.486, 8.346, 8.866], [12.865, 1.104, 8.114], [1.781, 0.35, 6.137], [8.546, 0.914, 11.918], [10.389, 2.993, 3.01], [6.446, 9.586, 6.935], [0.742, 12.772, 11.242], [12.109, 6.482, 0.625], [9.077, 8.449, 12.674], [6.532, 13.395, 8.637], [5.458, 3.928, 11.029], [9.981, 10.546, 14.434], [2.059, 12.523, 4.307], [2.165, 5.458, 8.276], [9.95, 6.966, 6.797], [13.873, 8.753, 6.413], [3.882, 12.22, 2.046], [2.156, 1.632, 10.373], [13.304, 1.705, 1.054], [5.918, 2.4, 0.06], [5.096, 7.842, 13.243], [8.073, 13.488, 5.021], [11.678, 2.949, 6.223], [2.886, 10.184, 5.878], [13.159, 4.381, 10.291], [11.194, 12.62, 10.595], [14.422, 3.701, 12.871], [12.647, 12.686, 6.072], [7.272, 2.626, 8.01]], "Se": [[10.089, 4.427, 7.748], [4.31, 7.678, 3.518], [11.185, 6.02, 10.903], [5.836, 0.288, 6.658], [4.44, 11.07, 7.8], [11.272, 3.169, 13.889], [13.495, 12.394, 14.074], [13.144, 9.181, 12.082], [5.691, 11.831, 4.08], [9.16, 12.515, 2.74], [11.949, 6.562, 5.131], [0.943, 5.424, 5.954], [8.307, 2.182, 4.419], [4.764, 2.693, 8.842], [5.237, 1.555, 12.262], [8.545, 0.553, 9.169], [8.058, 0.837, 0.371], [6.459, 10.673, 0.436], [0.458, 7.029, 9.493], [5.452, 4.073, 2.892], [8.286, 12.896, 11.994], [5.426, 10.936, 11.729], [8.094, 8.92, 3.367], [3.079, 9.088, 14.285], [13.478, 12.17, 9.468], [7.649, 4.401, 14.147], [0.142, 6.514, 0.378], [13.879, 0.565, 5.452], [2.138, 4.579, 12.03], [4.156, 5.728, 14.548], [0.314, 1.195, 12.213], [0.55, 2.484, 8.401], [6.634, 5.447, 6.197], [3.978, 7.485, 10.924], [2.89, 12.894, 13.772], [11.384, 0.641, 2.443], [4.508, 0.178, 1.942], [9.061, 5.741, 3.196], [1.834, 10.439, 10.856], [7.234, 8.215, 9.043], [10.523, 14.208, 6.144], [2.272, 2.996, 0.749], [0.242, 8.84, 3.98], [0.56, 14.399, 2.102], [12.467, 11.999, 3.593], [11.512, 9.976, 6.581], [11.472, 2.302, 10.276], [3.79, 7.318, 7.361], [2.509, 13.806, 9.575], [13.624, 3.592, 2.874], [0.791, 10.768, 7.29], [2.623, 2.214, 4.527], [7.862, 4.098, 10.229]]}}, "run_times": ["melt and quench on a learned NEP in LAMMPS, and an anneal on PET-MAD-S 1.6, 6 runs (98 to 102 atoms): 988 to 1,044 s each on 4 vCPUs (AMD EPYC).", "r²SCAN+rVV10 relaxation in VASP, 6 runs (98 to 102 atoms): 474 to 1,891 s each on 16 vCPUs (AMD EPYC, Intel Xeon).", "r²SCAN response to a field in VASP, with no result: 7,667 s on 16 vCPUs (AMD EPYC).", "r²SCAN+rVV10 elastic constants in VASP, 6 runs (98 to 102 atoms): 730 to 1,731 s each on 16 vCPUs (AMD EPYC).", "HSE06 levels in VASP, 4 runs (98 to 102 atoms): 159 to 324 s each on 16 vCPUs (AMD EPYC, Intel Xeon).", "r²SCAN optical spectrum in VASP, 4 runs (98 to 102 atoms): 575 to 802 s each on 16 vCPUs (AMD EPYC, Intel Xeon).", "r²SCAN response to a field in VASP, 3 runs (98 to 102 atoms): 1,216 to 3,899 s each on 16 vCPUs (AMD EPYC, Intel Xeon).", "r²SCAN+rVV10 force constants in VASP, 3 runs (98 to 102 atoms): 572 to 1,058 s each on 16 vCPUs (AMD EPYC)."]}